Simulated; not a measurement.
{"formula": "FeScO3", "space_group": "R3c", "property": "electric field gradients and quadrupole couplings", "method": {"name": "r²SCAN+U (U = 2.5 eV on Fe)", "program": "dft", "known_error": "In our tests on 74 crystals, none a known magnet or with a U, 83 quadrupole couplings lay typically 10% from the measured ones, but small ones can be far off, and in four salts with nearly degenerate d orbitals Fe's Mössbauer splittings were mostly 1.6 to 3 times too large."}, "notes": ["The gradients are for atoms at rest. Vzz is the tensor's principal value of largest size. A coupling is the size of eQVzz/h, for the isotope's tabulated quadrupole moment Q (Stone, IAEA, INDC(NDS)-0833, 2021).", "The gradients are those of the magnetic state, whose order, uneven filling of the orbitals or slight distortion can give a site a gradient or an asymmetry that the structure's symmetry forbids. Where it makes a site's atoms differ, the largest is given. An NQR line leaves out the hyperfine field of that order, which would split it.", "The remaining notes are on the crystal's structure and ground state.", "The measured crystal that matches it was made under high pressure, and may be only metastable at normal pressure.", "Another structure of this formula, one from the Materials Project in space group P6_3cm, lies 8 meV per atom below the crystal.", "A real form can lie above another if it is made at high pressure or temperature. DFT can also misrank two forms, as r²SCAN puts rutile above anatase, and hcp Co above bcc.", "In our tests on oxides, the gap in r²SCAN with a U missed measured ones by 0.5 eV on average, and was about as often too wide as too narrow.", "r²SCAN+U can choose the wrong magnetic order, or give one to a crystal that really has none."], "values": {"sites": {"Fe": {"Vzz_1e21_V_per_m2": 2.02, "asymmetry": 0.0}, "Sc": {"Vzz_1e21_V_per_m2": 2.18, "asymmetry": 0.0, "Vzz_axis": "along c", "isotope": "45Sc", "quadrupole_coupling_size_MHz": 11.6, "highest_NQR_line_MHz": 2.49}, "O": {"Vzz_1e21_V_per_m2": 4.39, "asymmetry": 0.27, "isotope": "17O", "quadrupole_coupling_size_MHz": 2.72, "highest_NQR_line_MHz": 0.804}}}, "structure": {"cell": {"a": 5.202, "c": 13.935}, "sites": [["Fe", "6a", 0, 0, 0], ["Sc", "6a", 0, 0, 0.2113], ["O", "18b", 0.0194, 0.3104, 0.1036]], "relaxed_in": "r²SCAN+U (U = 2.5 eV on Fe)", "starting_structure": "a measured one from the Crystallography Open Database"}, "ground_state": {"method": "r²SCAN+U", "program": "dft", "energy_above_hull_meV_per_atom": 31, "magnetic_order": "antiferromagnetic"}, "run_times": {"this_property": ["r²SCAN+U single point with electric field gradients (10 atoms, 7×7×7 k-mesh, spin-polarised): 66 s on 4 vCPUs (AMD EPYC)."]}}